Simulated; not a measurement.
{"formula": "Y2CuTiS5", "space_group": "Cmc2_1", "property": "spontaneous polarisation and its reversal", "method": {"name": "r²SCAN, by the Berry phase along a path from a relaxed non-polar structure, at 0 K", "program": "The DFT code, with our own scripts for that structure, the path, the branch and the barrier", "known_error": "In our tests on 22 ferroelectric phases, the polarisation at 0 K was typically 28% from the one measured at finite temperature and usually too high, by half or more in all five with barriers under 5 meV per atom. At worst it was 6.6 times the measured one in SrBi₂Ta₂O₉ and 3.5 times in Sn₂P₂S₆, or 1.9 and 2.3 times other published values, which we took up only after seeing those misses. No measurement tests the barrier or the field."}, "notes": ["The polarisation is the change from the reference, a non-polar structure halfway to the reversed crystal, on the one branch that the Berry phase follows over 10 points of a path from there to the crystal, which are interpolated and not relaxed. It is the charge that this route carries, and one that moves other atoms, or turns whole molecules, can give another size or the opposite sign.", "The reference was relaxed with its symmetry held, and is given with its own axes, origin and order of sites.", "The reference is the top of the path. Another route could be easier.", "The ideal field comes from the path's steepest slope of the energy against the polarisation, with the whole crystal turning over at once. Real crystals switch at far lower fields, by moving the walls between domains, if they don't break down first.", "Of six far references that were found, DFT was given only the two that a learned potential, PET-OMat, chose after relaxing each itself. No value here is the potential's.", "References were sought only in the cell of the crystal's magnetic order. An antipolar order that needs a larger cell wasn't tried, and could lie far lower, even below the crystal.", "The remaining notes are on the crystal's structure and ground state.", "r²SCAN can choose the wrong magnetic order, or give one to a crystal that really has none."], "caution": "Some of these results are doubtful; see the notes after them.", "structure": {"cell": {"a": 3.751, "b": 16.056, "c": 11.198}, "sites": [["Y", "4a", 0, 0.1131, 0], ["Y", "4a", 0, 0.1287, 0.3832], ["Cu", "4a", 0, 0.4352, 0.2418], ["Ti", "4a", 0, 0.1915, 0.6773], ["S", "4a", 0, 0.0488, 0.6343], ["S", "4a", 0, 0.2879, 0.0249], ["S", "4a", 0, 0.3064, 0.3327], ["S", "4a", 0, 0.3513, 0.6861], ["S", "4a", 0, 0.4967, 0.9155]], "relaxed_in": "r²SCAN", "starting_structure": "a calculated one from the Alexandria database"}, "values": {"spontaneous_polarisation_μC_per_cm2": 27.1, "switching_barrier_upper_bound_meV_per_atom": 99.5, "polar_well_depth_upper_bound_meV_per_atom": 99.5, "ideal_switching_field_upper_bound_MV_per_cm": 77.8, "its_components_along_the_axes_μC_per_cm2": {"c": 27.1}, "quanta_between_branches_μC_per_cm2": {"c": 53.2}, "shifts_along_the_polarisation_Å": {"Y1": 0.13, "Y2": 0.38, "Cu": 0.82, "Ti": 0.1, "S1": -0.39, "S2": 0.1, "S3": 0.12, "S4": 0.19, "S5": -0.04}, "reference_band_gap_eV": 0.46, "reference_energy_above_the_crystal_meV_per_atom": 99.5, "reference_structure": {"space_group": "Cmcm", "cell": {"a": 3.85, "b": 15.623, "c": 11.259}, "sites": [["Y", "8f", 0, 0.3851, 0.0693], ["Cu", "4c", 0, 0.0856, 0.25], ["Ti", "4c", 0, 0.6931, 0.25], ["S", "4a", 0, 0, 0], ["S", "4c", 0, 0.5199, 0.25], ["S", "4c", 0, 0.8473, 0.25], ["S", "8f", 0, 0.1973, 0.097]]}}, "ground_state": {"method": "r²SCAN", "program": "dft", "energy_above_hull_meV_per_atom": 67, "magnetic_order": "antiferromagnetic"}, "notes_on_the_results": {"notes": ["The shifts of the crystal's sites run from the reference to the crystal, and are measured from the mean of the S atoms. The largest shift in any direction is 0.88 Å, of Cu.", "The path has a gap at every point that was calculated.", "The search went on to far references, which take a large shear, or a shift of over 1.2 Å for some atom or 0.56 Å as a root mean square. Their paths' values are printed only for comparison, since a real crystal may well not switch by so long a route.", "A far one, in space group Pmma, lies 265 meV per atom above the crystal. Its unrelaxed path's barrier is 265 meV per atom, and it carries 27.1 μC/cm².", "A far one, in space group P-1, lies 152 meV per atom above the crystal. It gives no polarisation, since it came out with no gap, or one under 0.15 eV, which in a magnet may be a failing of the calculation.", "The remaining notes are on the crystal's structure and ground state.", "Without a U, the gap in r²SCAN of a compound with moments on an open d shell can be several times too narrow."]}, "run_times": {"this_property": ["r²SCAN relaxation, 6 runs (36 atoms, spin-polarised): from 49 s (54 k-points, 2 steps) to 3.4 min (32 k-points, 14 steps) on 16 vCPUs, summing to 10 min.", "r²SCAN single point, 3 runs (spin-polarised): from 20 s (18 atoms, 120 k-points) to 67 s (36 atoms, 60 k-points) on 16 vCPUs, summing to 2.2 min.", "r²SCAN single point with band energies, 9 runs (spin-polarised): from 49 s (18 atoms, 120 k-points, bands at 15 k-points) to 2.3 min (36 atoms, 60 k-points, bands at 100 k-points) on 16 vCPUs, summing to 11 min.", "r²SCAN single point with Berry-phase polarisation, 51 runs (36 atoms, 36 k-points, spin-polarised): 16 s to 1.7 min each on 16 vCPUs, summing to 42 min.", "The learned potential PET-OMat, screening of polarisation-switching paths (36 atoms, 6 paths): 63 s on 4 vCPUs (AMD EPYC).", "Together these used 17 vCPU-hours."]}}